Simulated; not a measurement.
{"formula": "Y2CoMnO6", "space_group": "P2_1/c", "property": "thermal expansion", "method": {"name": "the quasi-harmonic approximation to first order (Grüneisen's relation), by finite displacements in r²SCAN+U", "program": "The DFT code for the forces and stresses, with our own scripts for the phonons and their sums", "known_error": "In our test of r²SCAN on 31 insulators without moments, mostly simple and all bonded in three dimensions, the mean coefficient near 300 K was typically 9% from the measured one, and nine in ten were within 20%, while the seven whose axes were compared, all uniaxial, were typically 1 × 10⁻⁶/K off along an axis and 4 at worst, which a crystal that expands more may exceed."}, "notes": ["The phonons are frozen waves at 4 special wavevectors, in supercells of up to 40 atoms, with the crystal pulled and pushed by up to 0.8%.", "The modes and the stiffness are kept as at 0 K, so above 300 K a real crystal's coefficient usually rises further than these do.", "The full quasi-harmonic approximation, which lets the crystal soften as it swells and here, as a simplification, takes each frequency as a straight line in the strain, tends to overshoot in insulators.", "The listed modes are at the volume of 0 K, and their Grüneisen parameters are for pressure from all sides. A single mode's is less sure than a group's, above all at a low frequency.", "Left out are defects, melting and other changes of phase, and any anharmonicity beyond the modes' shift with strain.", "The spins are held in their order of 0 K at every temperature, so the change of volume as that order is lost, as in Invar, is left out too, as is their heat capacity.", "Heat's excitation of an ion's low-lying d or f levels isn't calculated, so where such levels are unequally filled the axes can be far off.", "A mean coefficient is over the directions, and at one temperature unless a range is named. The bulk moduli are Reuss's bound. Those at 0 and 300 K are the static lattice's at those temperatures' volumes, so they have only the softening that comes from swelling. The modes are grouped by frequency, and their Grüneisen parameters are weighted by heat capacity. Those, the thermal pressures and any compliances are at the volume of 0 K with zero-point motion, and the mean coefficient is the thermal pressure over three times the modulus there.", "Wavevectors q are in the reciprocal axes of the conventional cell.", "The remaining notes are on the crystal's structure and ground state.", "In our tests on oxides, the gap in r²SCAN with a U missed measured ones by 0.5 eV on average, and was about as often too wide as too narrow.", "r²SCAN+U can choose the wrong magnetic order, or give one to a crystal that really has none."], "values": {"mean_linear_expansion_at_300_K_1e-6_per_K": 8.0, "expansion_by_axis_at_300_K_1e-6_per_K": {"a": 10.2, "b": 3.4, "c": 11.6}, "principal_expansions_at_300_K_1e-6_per_K": [3.4, 8.8, 11.6], "mean_linear_expansion_by_temperature_1e-6_per_K": {"100 K": 3.1, "200 K": 6.3, "300 K": 8.0, "400 K": 8.8, "500 K": 9.2, "700 K": 9.6, "1000 K": 9.9, "1300 K": 10.0}, "mean_linear_expansion_from_300_to_1000_K_1e-6_per_K": 9.4, "fully_quasi_harmonic_expansion_at_300_K_1e-6_per_K": 8.3, "mean_gruneisen_parameter_at_300_K": 1.51, "mean_frequency_by_third_of_the_modes_cm-1": {"lowest": 168, "middle": 340, "highest": 530}, "gruneisen_parameter_by_third_of_the_modes": {"lowest": 1.6, "middle": 1.4, "highest": 1.5}, "part_of_mean_expansion_by_third_of_the_modes_1e-6_per_K": {"lowest": 3.5, "middle": 2.5, "highest": 2.0}, "thermal_pressure_at_300_K_MPa_per_K": 4.4, "zero_point_swelling_percent_of_volume": 0.73, "volume_at_300_K_Å3_per_atom": 11.11, "density_at_300_K_g_per_cm3": 5.8, "static_bulk_modulus_GPa": 190, "bulk_modulus_at_0_K_GPa": 184, "bulk_modulus_at_300_K_GPa": 182, "heat_capacity_at_constant_pressure_at_300_K_J_per_K_mol_atoms": 19.7, "specific_heat_at_300_K_J_per_g_K": 0.508, "calculated_wavevectors": [{"at": "q = (0, 0, 1/2)", "percent_of_zone": 25.0, "modes_as_cm-1_and_gruneisen_parameter": [[78, 1.3], [78, 1.3], [91, 1.2], [91, 1.2], [124, 3.0], [124, 3.0], [147, 2.2], [147, 2.2], [161, 1.6], [161, 1.6], [180, 1.6], [180, 1.6], [186, 1.9], [186, 1.9], [197, 1.45], [197, 1.45], [231, 1.54], [231, 1.54], [254, 1.84], [254, 1.84], [264, 1.6], [264, 1.6], [281, 1.48], [281, 1.48], [289, 1.63], [289, 1.63], [301, 1.57], [301, 1.57], [330, 1.58], [330, 1.58], [344, 0.91], [344, 0.91], [374, 1.03], [374, 1.03], [403, 1.14], [403, 1.14], [406, 1.01], [406, 1.01], [433, 1.25], [433, 1.25], [452, 1.7], [452, 1.7], [472, 1.59], [472, 1.59], [495, 1.52], [495, 1.52], [499, 1.2], [499, 1.2], [518, 1.41], [518, 1.41], [524, 1.69], [524, 1.69], [535, 1.2], [535, 1.2], [550, 1.43], [550, 1.43], [623, 1.52], [623, 1.52], [639, 1.62], [639, 1.62]]}, {"at": "q = (0, 1/2, 1/2)", "percent_of_zone": 25.0, "modes_as_cm-1_and_gruneisen_parameter": [[100, 2.3], [100, 2.3], [101, 2.5], [101, 2.5], [119, 1.3], [119, 1.3], [134, 1.4], [134, 1.4], [161, 1.6], [161, 1.6], [168, 1.3], [168, 1.3], [218, 1.78], [218, 1.78], [221, 2.39], [221, 2.39], [232, 1.78], [232, 1.78], [249, 1.85], [249, 1.85], [252, 1.01], [252, 1.01], [255, 1.62], [255, 1.62], [268, 1.49], [268, 1.49], [314, 1.39], [314, 1.39], [317, 1.05], [317, 1.05], [343, 1.63], [343, 1.63], [371, 1.05], [371, 1.05], [409, 1.16], [409, 1.16], [428, 1.17], [428, 1.17], [429, 0.88], [429, 0.88], [455, 1.38], [455, 1.38], [464, 1.29], [464, 1.29], [475, 1.87], [475, 1.87], [498, 1.75], [498, 1.75], [519, 1.63], [519, 1.63], [528, 2.0], [528, 2.0], [540, 1.04], [540, 1.04], [542, 1.04], [542, 1.04], [630, 1.56], [630, 1.56], [653, 1.46], [653, 1.46]]}, {"at": "q = (1/2, 0, 0)", "percent_of_zone": 25.0, "modes_as_cm-1_and_gruneisen_parameter": [[107, 1.1], [110, 0.9], [113, 0.6], [115, 2.1], [127, 0.9], [127, 1.1], [133, 2.5], [135, 1.6], [145, 1.7], [146, 2.2], [151, 0.9], [161, 1.6], [208, 1.96], [220, 1.43], [220, 2.56], [223, 2.52], [229, 2.21], [229, 2.09], [241, 1.68], [242, 1.31], [243, 1.45], [250, 1.76], [261, 1.48], [267, 1.75], [274, 1.52], [283, 1.16], [294, 1.56], [314, 1.01], [317, 1.1], [340, 0.92], [346, 1.73], [358, 1.7], [366, 1.18], [374, 1.1], [381, 1.11], [389, 1.04], [422, 1.04], [423, 1.16], [433, 1.1], [434, 1.52], [445, 2.05], [458, 1.19], [461, 1.09], [466, 1.19], [471, 1.26], [478, 1.87], [495, 1.94], [498, 1.33], [501, 1.97], [507, 1.78], [523, 2.14], [534, 1.84], [537, 1.02], [546, 1.05], [565, 1.19], [571, 1.04], [632, 1.49], [634, 1.52], [640, 1.48], [652, 1.37]]}, {"at": "q = (1/2, 1/2, 0)", "percent_of_zone": 25.0, "modes_as_cm-1_and_gruneisen_parameter": [[102, 1.8], [102, 1.8], [114, 1.0], [114, 1.0], [120, 1.3], [120, 1.3], [131, 1.7], [131, 1.7], [160, 1.0], [160, 1.0], [168, 0.6], [168, 0.6], [196, 1.35], [196, 1.35], [206, 1.18], [206, 1.18], [227, 1.85], [227, 1.85], [246, 2.0], [246, 2.0], [255, 1.77], [255, 1.77], [261, 1.94], [261, 1.94], [286, 1.6], [286, 1.6], [289, 1.5], [289, 1.5], [320, 1.68], [320, 1.68], [364, 1.18], [364, 1.18], [380, 1.16], [380, 1.16], [401, 1.32], [401, 1.32], [420, 1.13], [420, 1.13], [433, 1.32], [433, 1.32], [449, 0.94], [449, 0.94], [465, 1.24], [465, 1.24], [479, 1.98], [479, 1.98], [483, 1.93], [483, 1.93], [519, 1.76], [519, 1.76], [530, 1.59], [530, 1.59], [562, 1.19], [562, 1.19], [571, 1.07], [571, 1.07], [613, 1.6], [613, 1.6], [629, 1.47], [629, 1.47]]}]}, "structure": {"cell": {"a": 5.243, "b": 5.578, "c": 9.137, "beta": 124.7}, "sites": [["Y", "4e", 0.2294, 0.0718, 0.749], ["Co", "2a", 0, 0, 0], ["Mn", "2d", 0.5, 0, 0.5], ["O", "4e", 0.1517, 0.186, 0.4481], ["O", "4e", 0.2616, 0.7095, 0.4417], ["O", "4e", 0.3679, 0.0377, 0.2592]], "relaxed_in": "r²SCAN+U (U = 2.3 eV on Co and 1.7 eV on Mn)", "starting_structure": "a calculated one from the Materials Project"}, "ground_state": {"method": "r²SCAN+U", "program": "dft", "energy_above_hull_meV_per_atom": 0, "magnetic_order": "ferromagnetic"}, "notes_on_the_results": {"notes": ["As a check, a set that samples the zone more coarsely (one special wavevector, in a supercell of 40 atoms) gives a mean coefficient of 7.6 × 10⁻⁶/K and a mean Grüneisen parameter of 1.44, both at 300 K. In one direction the two sets' coefficients differ by up to 0.9 × 10⁻⁶/K. Both sets were chosen by the learned potential PET-OMat, which gives 13.9 × 10⁻⁶/K for the mean coefficient at 300 K, on a structure that the potential relaxed and DFT didn't.", "In the coarser set of wavevectors, the Grüneisen parameters of the groups of modes differ by up to 0.27, and their mean frequencies by up to 1%.", "No mode at these wavevectors has a negative Grüneisen parameter.", "In so low a symmetry the expansion's principal directions needn't be the cell's axes. That of the lowest coefficient lies at 90° to a, 0° to b and 90° to c, and that of the highest at 47° to a, 90° to b and 9° to c. At the rate that holds at 300 K, β changes by +0.10° for each 1000 K.", "In DFT the crystal has no imaginary mode at the wavevectors that were calculated for these numbers, near the volume that zero-point motion gives it. It is stable throughout the zone in the learned potential PET-OMat, on a structure that the potential relaxed and DFT didn't.", "A separate calculation of its harmonic spectrum, by frozen waves, found no imaginary mode at its own wavevectors."]}, "run_times": {"this_property": ["The learned potential PET-OMat, relaxation, and quasi-harmonic phonons in supercells (20-atom unit cell): 2.8 min on 16 vCPUs (AMD EPYC).", "r²SCAN+U single point, 536 runs (spin-polarised): from 11 s (20 atoms, 96 k-points) to 6.6 min (40 atoms, 54 k-points) on 16 vCPUs, summing to 19 h.", "Together these used 310 vCPU-hours."]}}